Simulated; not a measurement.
{"formula": "CuPt4S8", "space_group": "R-3m", "property": "Bader charges", "method": {"name": "r²SCAN, with Bader's analysis of the density", "program": "our DFT code", "known_error": "In our tests on over 100 crystals, our DFT code's and VASP's mean charges of an element differed by 0.01 e in the median, and by about 0.3 e at most, in perchlorates, where our DFT code's match a calculation with all the electrons."}, "notes": ["Sites are numbered by element in the order of the structure's list, and are given only where an element's atoms differ by 0.05 e or more.", "A Bader charge is not an oxidation state: in a salt it's usually smaller, and in an alloy it also counts how the atoms share the space.", "Our own script averages the atoms' charges, and gives any maximum of the density on a bond between two like atoms of a non-metal or metalloid to those atoms.", "Electrons between the atoms, as in an electride, count as an atom's unless the density has a maximum there.", "The values leave out spin–orbit coupling."], "values": {"mean_charges_e": {"Cu": 0.62, "Pt": 0.52, "S": -0.33}, "charges_of_unlike_sites_e": {"Pt1": 0.42, "Pt2": 0.55, "S1": -0.28, "S2": -0.35}, "mean_basin_volumes_Å3": {"Cu": 12.1, "Pt": 16.0, "S": 21.5}}, "structure": {"cell": {"a": 7.082, "c": 17.13}, "sites": [["Cu", "3a", 0, 0, 0], ["Pt", "3b", 0, 0, 0.5], ["Pt", "9d", 0.5, 0, 0.5], ["S", "6c", 0, 0, 0.2396], ["S", "18h", 0.1604, 0.8396, 0.0921]], "relaxed_in": "r²SCAN", "starting_structure": "a calculated one from the Alexandria database"}, "ground_state": {"method": "r²SCAN", "program": "our DFT code", "energy_above_hull_meV_per_atom": 78, "magnetic_order": "none"}, "run_times": {"this_property": ["Our DFT code, r²SCAN single point with Bader charges (13 atoms, 7×7×7 k-mesh): 30 s on 4 vCPUs (AMD EPYC)."]}}